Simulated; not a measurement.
{"formula": "ZrI2", "space_group": "P2_1/m", "property": "Seebeck coefficient against doping and temperature", "of": {"carriers": "holes"}, "method": {"name": "Boltzmann equation at a constant relaxation time, on r²SCAN's bands with spin–orbit coupling and without rVV10", "program": "The DFT code and BoltzTraP2 26.3.1", "known_error": "In our tests on 18 doped crystals with gaps under 1 eV in r²SCAN, it missed 76 measured coefficients by 24 μV/K in the median, and nine in ten by under 100. Our checks add no k-points between the lines that a note describes, so a value can occasionally be off by several times what they show, above all where many bands cross near an edge, as in a supercell."}, "notes": ["Each mass is that of one parabolic band with as many holes and the same conductivity or Seebeck coefficient. Those are of the holes alone, and count the undoped crystal's own among them.", "The values without an axis are for grains of all orientations side by side. In so low a symmetry the axes are the conductivity's principal ones, which are found anew at each doping and temperature.", "While one sign of carrier conducts, the coefficient depends on how the relaxation time changes with energy, and not on its length. The second set of values has scattering in proportion to the density of states, which in doped crystals missed measurements by more, nearly always falling short, and sometimes had the wrong sign.", "Doping only moves the Fermi level in the static crystal's bands, which is crude at 10²¹ per cm³. Phonon drag and polarons are left out, and whether the crystal can be so doped or so heated isn't calculated."], "caution": "Some of these results are doubtful; see the notes after them.", "values": {"net_doping_per_cm3": [1e+18, 1e+19, 1e+20, 1e+21], "seebeck_coefficient_microvolt_per_K": {"300 K": [427, 331, 151, 42], "600 K": [-23, 74, 215, 93], "900 K": [-45, -29, 105, 131]}, "seebeck_coefficient_with_scattering_by_density_of_states_microvolt_per_K": {"300 K": [436, 277, 101, -10], "600 K": [140, 184, 164, 16], "900 K": [36, 47, 114, 47]}, "seebeck_coefficient_by_axis_microvolt_per_K": {"best conducting": {"300 K": [480, 335, 155, 28], "600 K": [-250, -160, 223, 63], "900 K": [-192, -179, -18, 185]}, "second": {"300 K": [519, 332, 149, 78], "600 K": [181, 233, 213, 147], "900 K": [136, 146, 192, 93]}, "third": {"300 K": [268, 323, 145, 22], "600 K": [367, 344, 207, 60], "900 K": [286, 281, 237, 93]}}, "conductivity_over_relaxation_time_1e18_per_ohm_m_s": {"300 K": [0.036, 0.3, 2.8, 16], "600 K": [0.69, 0.73, 2.3, 15], "900 K": [2.7, 2.7, 3.1, 13]}, "conductivity_over_relaxation_time_by_axis_1e18_per_ohm_m_s": {"best conducting": {"300 K": [0.041, 0.36, 3.4, 21], "600 K": [1.1, 1.0, 2.8, 18], "900 K": [5.0, 4.8, 4.3, 17]}, "second": {"300 K": [0.033, 0.3, 2.8, 15], "600 K": [0.59, 0.7, 2.1, 16], "900 K": [2.0, 2.1, 3.0, 14]}, "third": {"300 K": [0.033, 0.24, 2.2, 12], "600 K": [0.35, 0.46, 2.0, 11], "900 K": [1.1, 1.2, 2.0, 9.3]}}, "undoped_seebeck_coefficient_microvolt_per_K": {"300 K": -1, "600 K": -35, "900 K": -47}, "undoped_seebeck_coefficient_with_scattering_by_density_of_states_microvolt_per_K": {"300 K": 300, "600 K": 134, "900 K": 35}, "undoped_seebeck_coefficient_by_axis_microvolt_per_K": {"best conducting": {"300 K": -356, "600 K": -259, "900 K": -193}, "second": {"300 K": 246, "600 K": 173, "900 K": 135}, "third": {"300 K": 619, "600 K": 369, "900 K": 286}}, "undoped_conductivity_over_relaxation_time_1e18_per_ohm_m_s": {"300 K": 0.018, "600 K": 0.69, "900 K": 2.7}, "undoped_conductivity_over_relaxation_time_by_axis_1e18_per_ohm_m_s": {"best conducting": {"300 K": 0.029, "600 K": 1.1, "900 K": 5.0}, "second": {"300 K": 0.016, "600 K": 0.58, "900 K": 2.0}, "third": {"300 K": 0.0098, "600 K": 0.34, "900 K": 1.1}}, "undoped_carriers_of_each_sign_per_cm3": {"300 K": 3.2e+17, "600 K": 1.5e+19, "900 K": 7.2e+19}, "fermi_level_below_the_valence_band_top_eV": {"300 K": [-0.09, -0.03, 0.04, 0.21], "600 K": [-0.11, -0.09, 0.0, 0.19], "900 K": [-0.1, -0.1, -0.05, 0.15]}, "conductivity_mass_in_electron_masses": {"300 K": [0.93, 0.94, 1.0, 1.8], "600 K": [1.2, 1.2, 1.3, 1.9], "900 K": [1.6, 1.6, 1.6, 2.1]}, "seebeck_mass_in_electron_masses": {"300 K": [1.3, 1.3, 1.3, 1.4], "600 K": [1.4, 1.4, 1.4, 1.6], "900 K": [1.5, 1.5, 1.5, 1.8]}, "highest_power_factor_over_relaxation_time_1e10_W_per_m_K2_s": {"300 K": 6.3, "600 K": 14, "900 K": 23}, "doping_at_that_power_factor_per_cm3": {"300 K": 1e+20, "600 K": 3e+20, "900 K": 1e+21}, "seebeck_coefficient_at_that_power_factor_microvolt_per_K": {"300 K": 151, "600 K": 147, "900 K": 131}, "gap_of_these_bands_eV": 0.28}, "structure": {"cell": {"a": 6.863, "b": 3.75, "c": 15.07, "beta": 95.69}, "sites": [["Zr", "2e", 0.1866, 0.25, 0.497], ["Zr", "2e", 0.6877, 0.25, 0.0034], ["I", "2e", 0.1032, 0.25, 0.1092], ["I", "2e", 0.3877, 0.25, 0.8533], ["I", "2e", 0.5547, 0.25, 0.3908], ["I", "2e", 0.9494, 0.25, 0.6466]], "relaxed_in": "r²SCAN+rVV10", "starting_structure": "a measured one from the Crystallography Open Database"}, "ground_state": {"method": "r²SCAN+rVV10", "program": "dft", "energy_above_hull_meV_per_atom": 0, "magnetic_order": "none"}, "notes_on_the_results": {"notes": ["The undoped crystal's own electrons and holes change the coefficient by 10 μV/K or more up to 10¹⁸ per cm³ at 300 K, up to 10²⁰ at 600 K and up to 10²⁰ at 900 K, and the second set's often at heavier doping and lower temperature too. Those values, of which some even have their sign reversed, hang on the gap, and on giving electrons and holes the same relaxation time. r²SCAN usually makes a gap too narrow.", "The bands have a gap of 0.28 eV, against a gap of 0.28 eV without spin–orbit coupling.", "The sums count the calculated bands' states within 1.2 eV of the band edges, with BoltzTraP2's limit on the Fermi function's argument (fd._FD_XMAX) set to 60. For the second set, our script finds the mean squared velocity at each energy in bins of 0.005 meV, on up to eight randomly shifted k-meshes.", "BoltzTraP2 interpolated the bands from 954 k-points that symmetry leaves distinct, and misses further points near the edges by about 1 meV. The crystal's lattice planes lie up to 15.0 Å apart, so each k-point near a band edge was put on a line of 16 across the zone, at right angles to those planes. As a check, the sums were repeated with lines of half as many, and with a Fourier series that is smoother from one line to the next, and on a coarser mesh of the interpolated bands, each time with other random shifts. That changes the given tables of Seebeck coefficients and conductivities by 3% or less, with a coefficient's size taken as at least 86 μV/K and at most 500.", "The undoped values hang on the gap, and the coefficient above all on the assumption that electrons and holes have the same relaxation time. At 300, 600 and 900 K the two sets disagree even in its sign, so the bands alone don't settle it.", "The highest power factor is sought among the dopings of 10¹⁷ to 10²¹ per cm³ that give the coefficient the carriers' own sign, and leave the Fermi level within 0.5 eV of the gap. At 900 K it is still rising at one of those limits.", "The remaining notes are on the crystal's structure and ground state.", "In r²SCAN+rVV10, a gap as narrow as this crystal's is often half the real one, or less."]}, "run_times": {"this_property": ["r²SCAN single point, 2 runs (12 atoms): 16 s (24 k-points) and 30 s (100 k-points) on 4 vCPUs (AMD EPYC).", "r²SCAN single point with band energies (12 atoms, 60 k-points, bands at 126 k-points): 21 s on 16 vCPUs (AMD EPYC).", "r²SCAN single point with band energies, 2 runs (12 atoms, 60 k-points): 29 s (bands at 24 k-points) and 29 s (bands at 15 k-points) on 4 vCPUs (AMD EPYC).", "r²SCAN+SOC single point with band energies, 3 runs (12 atoms, 48 k-points): from 27 s (bands at 33 k-points) to 3.4 min (bands at 164 k-points) on 16 vCPUs, summing to 6.4 min.", "r²SCAN+SOC single point with band energies, 4 runs (12 atoms, 48 k-points): from 1.8 min to 3.6 min (both of those: bands at 164 k-points) on 16 vCPUs (Intel Xeon), summing to 9.6 min.", "BoltzTraP2, band interpolation and Boltzmann transport, 4 runs (12 atoms, 8 bands): from 8 s (482 irreducible k-points) to 29 s (954 irreducible k-points) on 4 vCPUs (AMD EPYC), summing to 81 s.", "Together these used 4.6 vCPU-hours."]}}